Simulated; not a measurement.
{"formula": "Pd4SbAs", "space_group": "Cmc2_1", "property": "Bader charges", "method": {"name": "r²SCAN, with Bader's analysis of the density", "program": "our DFT code", "known_error": "In our tests on over 100 crystals, our DFT code's and VASP's mean charges of an element differed by 0.01 e in the median, and by about 0.3 e at most, in perchlorates, where our DFT code's match a calculation with all the electrons."}, "notes": ["Sites are numbered by element in the order of the structure's list, and are given only where an element's atoms differ by 0.05 e or more.", "A Bader charge is not an oxidation state: in a salt it's usually smaller, and in an alloy it also counts how the atoms share the space.", "Our own script averages the atoms' charges, and gives any maximum of the density on a bond between two like atoms of a non-metal or metalloid to those atoms.", "Electrons between the atoms, as in an electride, count as an atom's unless the density has a maximum there.", "The values leave out spin–orbit coupling."], "values": {"mean_charges_e": {"Pd": -0.16, "Sb": 0.54, "As": 0.09}, "charges_of_unlike_sites_e": {"Pd1": -0.02, "Pd2": -0.16, "Pd3": -0.29, "Pd4": -0.16}, "mean_basin_volumes_Å3": {"Pd": 16.5, "Sb": 18.8, "As": 14.9}}, "structure": {"cell": {"a": 3.546, "b": 16.667, "c": 6.753}, "sites": [["Pd", "4a", 0, 0.0332, 0], ["Pd", "4a", 0, 0.1701, 0.4076], ["Pd", "4a", 0, 0.3346, 0.5706], ["Pd", "4a", 0, 0.4174, 0.1782], ["Sb", "4a", 0, 0.2022, 0.7965], ["As", "4a", 0, 0.4443, 0.8167]], "relaxed_in": "r²SCAN", "starting_structure": "a calculated one from the Open Quantum Materials Database"}, "ground_state": {"method": "r²SCAN", "program": "our DFT code", "energy_above_hull_meV_per_atom": 0, "magnetic_order": "none"}, "run_times": {"this_property": ["Our DFT code, r²SCAN single point with Bader charges (12 atoms, 450 k-points): 34 s on 16 vCPUs (AMD EPYC)."]}}